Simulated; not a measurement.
{"formula": "KHgTlTe", "space_group": "F-43m", "property": "effective masses", "method": {"name": "r²SCAN+rVV10 without spin–orbit coupling or phonons, as the bare bands' conductivity masses, averaged over each edge's carriers at 300 K", "program": "The DFT code and BoltzTraP2 26.3.1", "known_error": "Without spin–orbit coupling, masses in compounds of Tl, Pb, Bi, Po or At can be far off, and in our tests on two lead chalcogenides were about four times the measured ones or more."}, "notes": ["The distance to the next band is the least at one k-point, among the states within 0.1 eV of the edge.", "Spin–orbit coupling on its heavy atoms can change the masses markedly.", "The remaining notes are on the crystal's structure and ground state.", "The gap in r²SCAN+rVV10 is typically 20 to 30% too narrow, by our tests.", "With spin–orbit coupling a gap in r²SCAN+rVV10 is usually too narrow, so it needn't be nearer the real one than the gap without."], "structure": {"cell": {"a": 8.055}, "sites": [["K", "4a", 0, 0, 0], ["Hg", "4c", 0.25, 0.25, 0.25], ["Tl", "4b", 0.5, 0.5, 0.5], ["Te", "4d", 0.75, 0.75, 0.75]], "relaxed_in": "r²SCAN+rVV10", "starting_structure": "a calculated one from the Alexandria database"}, "values": {"electron_mass_mₑ": 0.35, "electron_density_of_states_mass_mₑ": 2.1, "effective_density_of_conduction_states_at_300_K_per_cm3": 7.7e+19, "conduction_bottom_at": "W", "distance_to_the_next_conduction_band_eV": 1.27, "hole_mass_mₑ": 1.1, "hole_density_of_states_mass_mₑ": 5.3, "effective_density_of_valence_states_at_300_K_per_cm3": 3e+20, "valence_top_at": "W", "distance_to_the_next_valence_band_eV": 0.78}, "ground_state": {"method": "r²SCAN+rVV10", "program": "dft", "energy_above_hull_meV_per_atom": 33, "magnetic_order": "none"}, "run_times": {"this_property": ["r²SCAN+rVV10 single point with band energies, 4 runs (4 atoms, 4×4×4 k-mesh): from 4 s (bands at 22 k-points) to 32 s (bands at 254 k-points) on 4 vCPUs (Intel Xeon), summing to 57 s.", "r²SCAN+rVV10 single point with band energies, 2 runs (4 atoms, 4×4×4 k-mesh, bands at 320 k-points): 8 to 9 s each on 16 vCPUs (Intel Xeon).", "BoltzTraP2, band interpolation and Boltzmann transport (4 atoms, 3 bands, 621 irreducible k-points): 18 s on 4 vCPUs (Intel Xeon).", "Together these used 9.5 vCPU-minutes."]}}